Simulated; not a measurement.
{"film": "amorphous In–Ga–Zn oxide (In:Ga:Zn = 2:1:1)", "defect": "one added H", "method": "Plane-wave PAW DFT in VASP 6.6.1, with the potentials In_d, Ga_d_GW, Zn, O and H, at 450 eV, in a periodic amorphous cell of about 72 metal atoms, made self-consistent at the one k-point (¼, ¼, ¼). Each run begins with a rough one in PBEsol, which in a charged cell gives a BRMIX warning, as it starts from neutral atoms. Every run is a single point at a structure that r²SCAN relaxed in our DFT code, in a cell that a learned potential had quenched. A defect's structure is a minimum from a search about one site. It needn't be the lowest there, nor its charge the stable one. The cell has one defect for about 100 O, and a uniform background cancels any charge. Its O are matched to the perfect film's by the least movement, which also names any vacant site, and a distance from the defect is from the nearest of that site and its H. r²SCAN and LAK are meta-GGAs, and HSE06 is a screened hybrid. A hyperfine coupling, as ESR or ENDOR sees it, is between the cell's one unpaired electron and a nucleus, with the atoms at rest, scalar relativity and no spin–orbit coupling. It has an isotropic (Fermi contact) part and a dipolar one, and its principal values include both. The core's polarisation is included for O, and left out for the metals. The nuclear g-factors are 5.586 for ¹H, −0.758 for ¹⁷O, 1.231 for ¹¹⁵In, 1.344 for ⁶⁹Ga and 0.350 for ⁶⁷Zn, from PySCF's table. An atom's spin is that within its own sphere, so the atoms' spins add up to less than one, and H's small sphere holds only about 37% of a neutral H atom's. The spread is the share of the atoms over which the spin lies, by the participation ratio of their spins' sizes. The pattern's standard deviation is that in field of all the ESR lines together, resolved splittings included, from the couplings of all the cell's In, Ga and H, taken as those isotopes, over all directions, at a g of 2 and in a much greater field. It isn't one line's width, and where one nucleus gives most of it, ESR may see separate lines. In, Ga and Zn count as bonded to O within 2.65, 2.35 and 2.5 Å, and to H within 2.45, 2.2 and 2.25, and H to O within 1.3.", "film's_making": "The film is modelled by 8 cubic, periodic and stoichiometric cells of 171 atoms, with no surface and no hydrogen of their own. A learned potential cooled each from a melt, at 10 K/ps from 1,900 to 700 K, at no pressure. r²SCAN relaxed the cells to zero pressure, though a cube keeps a shear stress of about 1 GPa, and aged them: it put a vacancy (neutral, and +2) or a proton at each O, or a hydride beside each metal atom, relaxed, undid that and relaxed again, and kept any form that was over 0.04 eV lower with no O–O or metal–metal bond. A wider search can still find lower ones. A sputtered or ALD film isn't made so, and its structure may differ.", "known_errors": "Such a form is almost never the stable one, and many sites have none. In eight small radicals in r²SCAN, each element's largest principal values were on average within 3% of those of PySCF with all electrons. In another, whose spin lies in a p orbital of O, r²SCAN's isotropic part there was 50% too large, and HSE06's 4%. At a Zn with spin in its d shell, the core's term that is left out can exceed the isotropic coupling. In six defects' cells in r²SCAN, four k-points moved the largest isotropic coupling by at most 3%, though in three the gap closed, so a larger cell, which wasn't tried, might not hold the electron so. LAK's and HSE06's values are at r²SCAN's structure, and would differ at their own. No second code has repeated a film.", "lab_check": "Against the largest principal values at ten nuclei, of interstitial Zn in ZnSe, H in CaF₂, muonium in MgO and the radicals ZnH, GaO and InO, HSE06's median miss was 5%, with eight within 30%, which passes our bars of 15% and three quarters. r²SCAN's was 5%, and LAK's 6%. But the only Ga and In among them, in GaO and InO, were 46 and 68% too small in HSE06, 30 and 44% in r²SCAN, and 10 and 12% in LAK. We found no measured coupling of a vacancy, or in a film.", "series": "Hyperfine couplings: added H atoms in amorphous In–Ga–Zn oxide (In:Ga:Zn = 2:1:1)", "cell": {"name": "cell 3, site 115", "atoms_with_no_defect": "In36 Ga18 Zn18 O99", "side_Å": 13.0, "film's_density_g/cm³": 6.1}, "charge": "0", "hydrogen_is": "H on metal", "electrons": "one fewer than O²⁻, OH⁻, H⁻ and H₂ need, as with a neutral H atom or a hole on O", "energy_over_the_mean_of_the_two_neighbouring_charges'_forms_(at_−1,_the_one_that_was_searched_as_H⁻_on_metal)_in_HSE06_in_dft,_which_is_positive_if_this_form_is_never_the_stable_one_eV": 2.38, "spin's_spread": {"r²SCAN": 0.037, "LAK": 0.037, "HSE06": 0.032}, "atom_with_the_most_spin_in_its_sphere": {"r²SCAN": "H 171", "LAK": "H 171", "HSE06": "H 171"}, "nuclei,_which_are_any_H_and_the_atoms_with_the_most_spin_or_contact_density": [{"nucleus": "¹H of atom 171", "neighbours_(and_how_many_O_each_metal_has)": "Zn at 1.73 Å (4 O); nearest O at 2.36 and 2.38 Å", "spin_in_s,_p_and_d": {"r²SCAN": "0.216 0.000 0.000", "LAK": "0.211 0.000 0.000", "HSE06": "0.242 0.000 0.000"}, "isotropic_coupling_MHz": {"HSE06": 920}, "principal_values_MHz": {"HSE06": [919, 920, 922]}}, {"nucleus": "¹⁷O of atom 115", "neighbours_(and_how_many_O_each_metal_has)": "Zn at 1.96 Å (4 O), In at 2.19 Å (5 O), In at 2.20 Å (6 O), In at 2.23 Å (6 O)", "from_the_defect_Å": 2.37, "in_the_perfect_film": "Zn at 1.97 Å (4 O), In at 2.16 Å (5 O), In at 2.18 Å (6 O), In at 2.26 Å (6 O)", "moved_from_there_Å": 0.11, "spin_in_s,_p_and_d": {"r²SCAN": "0.005 0.156 0.000", "LAK": "0.005 0.168 0.000", "HSE06": "0.005 0.160 0.000"}, "isotropic_coupling_MHz": {"HSE06": -30}, "principal_values_MHz": {"HSE06": [1, 1, -91]}}, {"nucleus": "¹⁷O of atom 87", "neighbours_(and_how_many_O_each_metal_has)": "Ga at 1.90 Å (4 O), Zn at 1.92 Å (4 O), In at 2.12 Å (5 O), In at 2.40 Å (6 O)", "from_the_defect_Å": 2.36, "in_the_perfect_film": "Ga at 1.87 Å (4 O), Zn at 1.92 Å (4 O), In at 2.11 Å (5 O), In at 2.54 Å (6 O)", "moved_from_there_Å": 0.14, "spin_in_s,_p_and_d": {"r²SCAN": "0.005 0.097 0.000", "LAK": "0.006 0.101 0.000", "HSE06": "0.006 0.093 0.000"}, "isotropic_coupling_MHz": {"HSE06": -43.1}, "principal_values_MHz": {"HSE06": [-24.8, -24.8, -79.6]}}, {"nucleus": "⁶⁷Zn of atom 58", "neighbours": "O at 1.92, 1.94, 1.96 and 2.12 Å; H at 1.73 Å; nearest metal In at 2.93 Å", "from_the_defect_Å": 1.73, "in_the_perfect_film": "O at 1.92, 1.93, 1.97 and 2.01 Å; nearest metal In at 2.97 Å", "moved_from_there_Å": 0.29, "spin_in_s,_p_and_d": {"r²SCAN": "-0.016 -0.009 0.107", "LAK": "-0.017 -0.013 0.116", "HSE06": "-0.016 -0.006 0.091"}, "isotropic_coupling_MHz": {"HSE06": -70.7}, "principal_values_MHz": {"HSE06": [-56.5, -64.7, -90.8]}}, {"nucleus": "¹¹⁵In of atom 3", "neighbours": "O at 2.07, 2.09, 2.20, 2.23, 2.26 and 2.30 Å; nearest metal In at 3.17 Å", "from_the_defect_Å": 2.73, "in_the_perfect_film": "O at 2.07, 2.09, 2.18, 2.25, 2.25 and 2.32 Å; nearest metal In at 3.18 Å", "moved_from_there_Å": 0.03, "spin_in_s,_p_and_d": {"r²SCAN": "-0.002 -0.002 0.000", "LAK": "-0.002 -0.003 -0.001", "HSE06": "-0.002 -0.002 -0.001"}, "isotropic_coupling_MHz": {"HSE06": -45.1}, "principal_values_MHz": {"HSE06": [-43.8, -45.4, -46.0]}}, {"nucleus": "¹¹⁵In of atom 6", "neighbours": "O at 2.11, 2.15, 2.16, 2.24, 2.34 and 2.53 Å; nearest metal Ga at 3.14 Å", "from_the_defect_Å": 2.52, "in_the_perfect_film": "O at 2.11, 2.15, 2.17, 2.23, 2.36 and 2.47 Å; nearest metal Ga at 3.12 Å", "moved_from_there_Å": 0.04, "spin_in_s,_p_and_d": {"r²SCAN": "-0.004 -0.002 0.003", "LAK": "-0.004 -0.002 0.003", "HSE06": "-0.004 -0.002 0.003"}, "isotropic_coupling_MHz": {"HSE06": -106}, "principal_values_MHz": {"HSE06": [-102, -108, -108]}}, {"nucleus": "¹¹⁵In of atom 29", "neighbours": "O at 2.13, 2.20, 2.21, 2.23, 2.23 and 2.25 Å; nearest metal Zn at 3.08 Å", "from_the_defect_Å": 4.31, "in_the_perfect_film": "O at 2.14, 2.20, 2.21, 2.24, 2.25 and 2.26 Å; nearest metal Zn at 3.01 Å", "moved_from_there_Å": 0.07, "spin_in_s,_p_and_d": {"r²SCAN": "-0.002 0.000 0.001", "LAK": "-0.002 -0.001 0.001", "HSE06": "-0.002 0.000 0.001"}, "isotropic_coupling_MHz": {"HSE06": -44.3}, "principal_values_MHz": {"HSE06": [-41.1, -45.6, -46.1]}}], "ESR_pattern's_standard_deviation_mT": {"whole": {"r²SCAN": 20.3, "LAK": 19.7, "HSE06": 21.5}, "without_the_nucleus_that_adds_most": {"r²SCAN": 13.7, "LAK": 13.4, "HSE06": 13.9}}, "run_times": ["r²SCAN single point with spin, and hyperfine couplings, in VASP (172 atoms): 1,939 s on 16 vCPUs (Intel Xeon).", "LAK single point with spin, and hyperfine couplings, in VASP (172 atoms): 2,085 s on 16 vCPUs (Intel Xeon).", "HSE06 single point with spin, and hyperfine couplings, in VASP (172 atoms): 4,851 s on 32 vCPUs (AMD EPYC)."]}